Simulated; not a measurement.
{"formula": "NbCoRuZn", "space_group": "F-43m", "property": "magnetocrystalline anisotropy and orbital moments", "method": {"name": "r²SCAN with spin–orbit coupling, in the projected form, by second variation, summed by tetrahedra", "program": "dft", "known_error": "On 20 ferromagnetic metals in our tests, given their measured structures and orders, it had the measured easy direction for 16 and the anisotropy constant within a factor of two for 10, but another order can reverse its sign. r²SCAN has no unique form for spins that can tilt. On 60 random magnets with small cells, in the DFT code but with smearing, older PAW data and coarser k-meshes, the spin–orbit part in its multicollinear form, which we trust less, differed from the projected form's by a median of 21%, and had the other sign for 6. In the projected form, second variation came within 10% of self-consistent runs for 56 of the 58 of those that had both."}, "notes": ["The anisotropy is for 0 K, and includes the dipolar energy. We haven't tested the orbital moments against measurements.", "The remaining notes are on the crystal's structure and ground state.", "r²SCAN puts the magnetic metals Cr, Fe and Co too low in energy beside many of their compounds, so one that has been made can seem unstable, most of all where that element is among its competing phases.", "r²SCAN can give a metal moments that are too large, or that the real one lacks, and can choose the wrong order."], "values": {"anisotropy_constant_MJ_per_m3": -0.063, "anisotropy_energy_meV_per_magnetic_atom": -0.021, "easy_plane_at_right_angles_to": "c", "direction_is_clear_of_the_k_point_error": true, "orbital_moments_μB": {"spins along c": {"Co": 0.041, "Ru": 0.003}, "spins along a": {"Co": 0.039, "Ru": 0.008}}}, "structure": {"cell": {"a": 6.033}, "sites": [["Nb", "4a", 0, 0, 0], ["Co", "4c", 0.25, 0.25, 0.25], ["Ru", "4d", 0.75, 0.75, 0.75], ["Zn", "4b", 0.5, 0.5, 0.5]], "relaxed_in": "r²SCAN", "starting_structure": "a calculated one from the Open Quantum Materials Database"}, "ground_state": {"method": "r²SCAN", "program": "dft", "energy_above_hull_meV_per_atom": 25, "magnetic_order": "antiferromagnetic"}, "notes_on_the_results": {"notes": ["In the calculated order, spins are opposed in 2/3 of the Co–Co pairs at 4.27 Å and in none at 6.03 Å. The real crystal's pattern can be another.", "Spin–orbit coupling is added to the collinear state by second variation. In r²SCAN the spin moments within atomic spheres are Co ±1.00, Ru ±0.16 μB.", "The spins lie in the plane at right angles to c. Along c they cost 0.0215 meV per magnetic atom more, so K = −0.063 MJ/m³, to within about 0.029 from the k-points and how they are summed. The order has less symmetry than the crystal, and this is for the domain whose spins are reversed by the shortest step along [011] and kept by that along [110].", "In meV per magnetic atom, the energy along a less that along c is made of −0.0367 from spin–orbit coupling in second variation with smearing, +0.0198 from removing the smearing and −0.0045 from the dipolar fields between the atoms (without a sample's shape). Half the change in each element's spin–orbit energy is Nb +0.0458, Co −0.0363, Ru −0.0548, Zn +0.0084. That splits what two elements cause together equally between them, and would add up to the first part if second order were exact. The shares leave out what removing the smearing adds, so they are at best a rough guide to which element causes the anisotropy.", "Orbital moments are means over a site's atoms, projected on orthogonalised (Löwdin) atomic orbitals, in second variation, and positive where parallel to the atom's spin.", "The dipolar part is summed over the spin density of the run without spin–orbit coupling. It leaves out each atom's field on itself, taking an atom to be all the points that lie nearest to it. With touching spheres as the atoms, it would be −0.0043 meV per magnetic atom, in place of −0.0045.", "In its projected form, r²SCAN sees the spin density only along the direction that is being tested, so a tilt of the spins away from that direction has no exchange field.", "The finest k-mesh has 3,456 points. The directions' energies are summed on it by tetrahedra, which have no smearing but converge more slowly with the k-mesh. The density, the spin and orbital moments and the elements' shares have a Gaussian smearing of 0.1 eV. The PAW data and the cutoff, of 561 eV, are the defaults of the DFT code."]}, "run_times": {"this_property": ["r²SCAN single point (8 atoms, 432 k-points, spin-polarised): 2.0 min on 4 vCPUs (Intel Xeon).", "NumPy and SciPy, dipolar sum over the spin density: 10 s on 4 vCPUs (Intel Xeon).", "r²SCAN single point with force-theorem magnetic anisotropy, continued from the converged state (8 atoms, 432 k-points, 3,456-point k-mesh for the non-self-consistent bands, spin-polarised): 12 min on 4 vCPUs (Intel Xeon).", "Together these used 58 vCPU-minutes."]}}